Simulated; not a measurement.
{"formula": "RbNaZnTe2", "space_group": "C2/c", "property": "spin–orbit splittings at the band edges", "method": {"name": "r²SCAN with spin–orbit coupling", "program": "dft", "known_error": "In our tests on 11 semiconductors with no atom heavier than tellurium, r²SCAN's split-off energies were typically 5% under the measured ones (in Carrier and Wei, arXiv:cond-mat/0403409), while its gaps are usually too narrow, and its spin splittings have had only one test against measurement (Sakano et al., arXiv:1205.3005)."}, "notes": ["The bands, and so the gap, were made self-consistent with spin–orbit coupling, with no atom moved.", "The crystal has an inversion, which with time reversal keeps every level twofold, so no band's spins are split.", "The remaining notes are on the crystal's structure and ground state.", "The gap in r²SCAN+rVV10 is typically 20 to 30% too narrow, by our tests.", "With spin–orbit coupling a gap in r²SCAN+rVV10 is usually too narrow, so it needn't be nearer the real one than the gap without."], "caution": "Some of these results are doubtful; see the notes after them.", "structure": {"cell": {"a": 9.36, "b": 12.425, "c": 7.304, "beta": 125.35}, "sites": [["Rb", "4e", 0, 0.126, 0.25], ["Na", "4e", 0, 0.7616, 0.25], ["Zn", "4e", 0, 0.4986, 0.25], ["Te", "8f", 0.1884, 0.3914, 0.1446]], "relaxed_in": "r²SCAN+rVV10", "starting_structure": "a calculated one, made by putting other elements into a structure from the Materials Project or the Crystallography Open Database and relaxing it with the learned potential PET-OMat"}, "values": {"r²SCAN_gap_without_the_coupling_eV": 2.43, "r²SCAN_gap_with_the_coupling_eV": 2.23, "valence_top_at": "Γ", "conduction_bottom_at": "Γ", "valence_spin_splitting_meV": 0, "valence_spin_splitting_coefficient_α_eV_Å": 0, "conduction_spin_splitting_meV": 0, "conduction_spin_splitting_coefficient_α_eV_Å": 0}, "ground_state": {"method": "r²SCAN+rVV10", "program": "dft", "energy_above_hull_meV_per_atom": 35, "magnetic_order": "none"}, "notes_on_the_results": {"notes": ["Without the coupling, the valence edge at Γ has three levels within 389 meV. With it, the second pair of levels there lies 190 meV lower than the first, and the third 575 meV lower. The closest fit to one threefold level has a split-off energy of 347 meV. That doesn't count as a value, since levels so far apart may be unrelated, and fit by chance.", "Without the coupling, the conduction edge isn't a threefold level that lies clear of the other bands, so it gets no split-off energy."]}, "run_times": {"this_property": ["r²SCAN single point, 2 runs (10 atoms): 19 s (36 k-points) and 35 s (105 k-points) on 4 vCPUs (Intel Xeon).", "r²SCAN single point with band energies (10 atoms, 36 k-points, bands at 72 k-points): 7 s on 16 vCPUs (AMD EPYC).", "r²SCAN single point with band energies (10 atoms, 36 k-points, bands at 5 k-points): 12 s on 4 vCPUs (Intel Xeon).", "r²SCAN+SOC single point with band energies (10 atoms, 36 k-points, with a search for the band edges over many further k-points): 18 s on 16 vCPUs (AMD EPYC).", "Together these used 11 vCPU-minutes."]}}